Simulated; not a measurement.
{"formula": "AgSbF6", "space_group": "P-31c", "property": "band gap", "method": {"name": "HSE06, without phonons or spin–orbit coupling, but for the values that name the coupling", "program": "dft", "known_error": "In our tests on 80 compounds of Cu or Ag, HSE06 missed the measured gap by 0.35 eV on average, and was usually too narrow."}, "notes": ["The change that spin–orbit coupling makes to the gap is from HSE06 made self-consistent with it."], "values": {"band_gap_eV": 3.8, "gap_type": "direct", "valence_top_at": "Γ", "conduction_bottom_at": "Γ", "least_direct_gap_eV": 3.8, "band_gap_with_spin_orbit_eV": 3.7, "least_direct_gap_with_spin_orbit_eV": 3.7}, "structure": {"cell": {"a": 5.267, "c": 10.605}, "sites": [["Ag", "2c", "1/3", "2/3", 0.25], ["Sb", "2b", 0, 0, 0], ["F", "12i", -0.0073, 0.2892, 0.1044]], "relaxed_in": "r²SCAN", "starting_structure": "a calculated one from the Alexandria database"}, "ground_state": {"method": "r²SCAN", "program": "dft", "energy_above_hull_meV_per_atom": 0, "band_gap_eV": 2.33, "band_gap_with_spin_orbit_eV": 2.23, "magnetic_order": "none"}, "run_times": {"this_property": ["HSE06 single point with band energies (16 atoms, 48 k-points, bands at 2 k-points): 24 s on 16 vCPUs (AMD EPYC).", "HSE06 single point (16 atoms, 32 k-points): 12 s on 16 vCPUs (AMD EPYC).", "HSE06+SOC single point (16 atoms, 32 k-points): 64 s on 16 vCPUs (AMD EPYC).", "Together these used 27 vCPU-minutes."]}}